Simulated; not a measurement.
{"material": "Fm-3m Al(111) on P6₃/mmc Tl(0001)", "family": "joints between two conductors", "design": {"substrate": "Tl", "film": "Al", "fit": 1}, "method": "One abrupt interface between two stoichiometric slabs in vacuum, at 0 K, with the film strained to the substrate. Indices are on the axes of each space group's standard setting. Each crystal was relaxed beforehand in r²SCAN+rVV10 in VASP. The learned potential PET-MAD ranked its faces and endings, and with D3 chose the arrangement, and but for magnetic metals and some other magnets set the film's thinning and inner displacements and each slab's far face, which DFT holds as they are. r²SCAN+rVV10 in our DFT code (PAW, 480 eV, dipole correction) relaxed up to 6 Å on each side of the interface, and the same atoms of each slab alone, for up to three pairs of endings. The values are those of the pair with the highest work of separation less the cost of its two cuts, which is the potential's less what the bare slabs gain in DFT.", "check_against_measurements": {"summary": "The works were compared with published values for 30 pairs. The 6 pairs of solid elements, whose values rest on estimated surface energies, were 0.27 J/m² off (root mean square), but the 24 of a metal on a carbide, nitride or boride, mostly measured as liquid drops and then raised by 28% (the median by which the solid metals' calculated surface energies exceed their liquids' measured surface tensions), were 1.3 J/m² too high on average, and their differences hardly beat predicting none (1.15 against 1.26 J/m²). The work functions of 41 faces, nearly all of elements, were 0.31 eV off, and 0.11 eV too low on average. Works between other compounds, and the distance, are unchecked. About a fifth of the library was added after this comparison: most of its magnets, ordered alloys and semimetals, every crystal of over 24 atoms, and those with Pr, Nd or a noble gas.", "properties": {"work of separation": {"bar": "missed, with an error in a change of 1.18 J/m², against a bar of 0.45 and 1.44 for predicting no change", "least_change_taken_as_resolved": "1.45 J/m²"}, "contact potential": {"bar": "missed, with an error in a change of 0.41 eV, against a bar of 0.30 and 0.82 for predicting no change", "least_change_taken_as_resolved": "0.45 eV"}}}, "warnings": ["Nothing tests how far the two crystals would react in time, or whether this interface could be grown. Other faces, endings or oxygen contents can give very different values."], "substrate": {"formula": "Tl", "space_group": "P6_3/mmc", "lattice_lengths_A": [3.499, 3.499, 5.533], "face": "(0001)", "cells_in_the_ending": 1, "outer_planes_before_relaxing": "Tl, Tl at 2.8 Å", "bare_work_function_eV": 3.66}, "film": {"formula": "Al", "space_group": "Fm-3m", "lattice_lengths_A": [3.978, 3.978, 3.978], "face": "(111)", "cells_in_the_ending": 1, "outer_planes_before_relaxing": "Al, Al at 2.3 Å", "note": "The lattice lengths are the unstrained crystal's, and the bare levels the strained film's.", "bare_work_function_eV": 4.07}, "fit": "19 cells of Al(111) on 12 of Tl(0001), with [5-3-2] along [1-100], in 127.2 Å² and 174 atoms; the film is strained by −1.1% and −1.1% in the plane and +1.1% along its normal", "values": {"work_of_separation_J_per_m2": 1.12, "shortest_distance_across_A": 2.91, "contact_potential_eV": 0.41}, "standard_errors": {}, "definitions": {"work_of_separation_J_per_m2": "The energy to part the interface into two relaxed slabs, with the film still strained.", "shortest_distance_across_A": "The shortest distance between an atom of the substrate and one of the film.", "contact_potential_eV": "The film's work function less the substrate's, on the bare faces that join."}, "search": ["the learned potential PET-MAD, with D3's dispersion, relaxed 32 placings, and has a work of separation of 1.26 J/m² for this one", "Tl ends, before relaxing and in one cell of its face, in Tl, Tl at 2.8 Å"], "other_endings": [], "bonding": "shortest distance across 2.91 Å (Al–Tl, the film's atom first); contacts within 1.17 times their covalent radii and 0.7 Å of both atoms' shortest: Al–Tl 10.2 per nm² at 2.91–3.11 Å", "structure": {"cell_A": [[0.0, 12.12, 0.0], [-10.497, -6.06, 0.0], [0.0, 0.0, 40.32]], "symbols": "Tl Tl Tl Tl Tl Tl Tl Tl Tl Tl Tl Tl Tl Tl Tl Tl Tl Tl Tl Tl Tl Tl Tl Tl Tl Tl Tl Tl Tl Tl Tl Tl Tl Tl Tl Tl Tl Tl Tl Tl Tl Tl Tl Tl Tl Tl Tl Tl Tl Tl Tl Tl Tl Tl Tl Tl Tl Tl Tl Tl Al Al Al Al Al Al Al Al Al Al Al Al Al Al Al Al Al Al Al Al Al Al Al Al Al Al Al Al Al Al Al Al Al Al Al Al Al Al Al Al Al Al Al Al Al Al Al Al Al Al Al Al Al Al Al Al Al Al Al Al Al Al Al Al Al Al Al Al Al Al Al Al Al Al Al Al Al Al Al Al Al Al Al Al Al Al Al Al Al Al Al Al Al Al Al Al Al Al Al Al Al Al Al Al Al Al Al Al Al Al Al Al Al Al", "substrate_atoms": 60, "positions_from_the_learned_potential_A": [[-7.0, -2.02, 7.4], [-8.75, -1.01, 10.21], [-7.0, -2.02, 12.97], [-8.73, -1.04, 15.78], [-6.98, -2.05, 18.64], [-3.5, 10.1, 7.4], [-5.25, -1.01, 10.21], [-3.5, -2.02, 12.97], [-5.24, -1.05, 15.8], [-3.51, 10.03, 18.63], [-5.25, 1.01, 7.4], [-7.0, 2.02, 10.21], [-5.25, 1.01, 12.97], [-7.02, 1.99, 15.77], [-5.32, 1.02, 18.61], [-7.0, 4.04, 7.4], [-8.75, 5.05, 10.21], [-7.0, 4.04, 12.97], [-8.78, 5.0, 15.78], [-7.05, 4.05, 18.61], [-1.75, 1.01, 7.4], [-3.5, 2.02, 10.21], [-1.75, 1.01, 12.97], [-3.54, 2.0, 15.76], [-1.82, 0.93, 18.56], [-3.5, 4.04, 7.4], [-5.25, 5.05, 10.21], [-3.5, 4.04, 12.97], [-5.28, 5.03, 15.78], [-3.52, 4.11, 18.57], [-5.25, 7.07, 7.4], [-7.0, 8.08, 10.21], [-5.25, 7.07, 12.97], [-7.02, 8.04, 15.8], [-5.28, 7.09, 18.64], [-8.75, 7.07, 7.4], [-0.0, 2.02, 10.21], [-8.75, -5.05, 12.97], [-0.02, 1.98, 15.77], [-8.78, 6.97, 18.62], [-0.0, 4.04, 7.4], [-1.75, 5.05, 10.21], [0.0, 4.04, 12.97], [-1.74, 5.0, 15.77], [-10.4, -2.06, 18.59], [-1.75, 7.07, 7.4], [-3.5, 8.08, 10.21], [-1.75, 7.07, 12.97], [-3.51, 8.02, 15.81], [-1.68, 7.06, 18.62], [-8.75, 1.01, 7.4], [-0.0, 8.08, 10.21], [-8.75, 1.01, 12.97], [-0.01, 8.02, 15.77], [-8.72, 1.03, 18.62], [-0.0, 10.1, 7.4], [-1.75, 11.11, 10.21], [0.0, 10.1, 12.97], [-1.77, 11.07, 15.77], [-0.02, 10.02, 18.61], [-5.9, 1.72, 32.92], [-5.71, 0.13, 30.59], [-4.43, 1.09, 28.27], [-5.9, 1.73, 25.95], [-5.72, 0.13, 23.64], [-4.39, 1.07, 21.36], [-6.45, 6.5, 32.92], [-6.27, 4.92, 30.59], [-4.98, 5.88, 28.27], [-6.45, 6.52, 25.95], [-6.28, 4.91, 23.63], [-4.99, 5.84, 21.33], [-7.56, 3.95, 32.92], [-7.37, 2.37, 30.59], [-6.08, 3.33, 28.27], [-7.56, 3.96, 25.95], [-7.38, 2.37, 23.62], [-6.06, 3.29, 21.31], [-8.66, 1.4, 32.92], [-8.48, -0.19, 30.59], [-7.19, 0.77, 28.27], [-8.66, 1.41, 25.95], [-8.48, -0.17, 23.62], [-7.18, 0.75, 21.28], [-7.01, -0.83, 32.92], [-6.82, -2.42, 30.59], [-5.53, -1.46, 28.27], [-7.0, -0.82, 25.95], [-6.82, -2.41, 23.63], [-5.52, -1.46, 21.29], [-8.11, -3.38, 32.92], [-7.92, 7.15, 30.59], [-6.64, 8.11, 28.27], [-8.11, -3.37, 25.95], [-7.92, 7.15, 23.63], [-6.65, 8.11, 21.29], [-9.22, 6.19, 32.92], [-9.03, 4.6, 30.59], [-7.74, 5.56, 28.27], [-9.21, 6.2, 25.95], [-9.03, 4.6, 23.61], [-7.73, 5.56, 21.28], [-10.32, 3.63, 32.92], [-10.13, 2.05, 30.59], [-8.85, 3.01, 28.27], [-10.32, 3.65, 25.95], [-10.14, 2.06, 23.61], [-8.85, 3.0, 21.25], [-0.93, 7.14, 32.92], [-0.74, 5.55, 30.59], [-9.95, 0.46, 28.27], [-0.93, 7.15, 25.95], [-0.75, 5.57, 23.65], [-9.99, 0.44, 21.29], [-2.03, 4.59, 32.92], [-1.85, 3.0, 30.59], [-0.56, 3.96, 28.27], [-2.03, 4.6, 25.95], [-1.85, 3.01, 23.68], [-0.59, 3.97, 21.38], [-9.77, -1.15, 32.92], [-9.58, -2.74, 30.59], [-8.29, -1.78, 28.27], [-9.77, -1.14, 25.95], [-9.58, -2.72, 23.66], [-8.32, -1.77, 21.31], [-0.38, 2.36, 32.92], [-0.19, 0.77, 30.59], [-9.4, -4.33, 28.27], [-0.38, 2.37, 25.95], [-0.18, 0.77, 23.65], [-9.4, -4.29, 21.34], [-1.48, -0.19, 32.92], [-1.29, 10.34, 30.59], [-0.01, 11.3, 28.27], [-1.48, -0.18, 25.95], [-1.29, 10.34, 23.63], [-10.49, 5.27, 21.3], [-2.59, 9.38, 32.92], [-2.4, 7.79, 30.59], [-1.11, 8.75, 28.27], [-2.59, 9.39, 25.95], [-2.4, 7.8, 23.63], [-1.13, 8.75, 21.28], [-3.69, 6.82, 32.92], [-3.5, 5.24, 30.59], [-2.22, 6.2, 28.27], [-3.69, 6.83, 25.95], [-3.52, 5.24, 23.66], [-2.26, 6.17, 21.35], [-4.8, 4.27, 32.92], [-4.61, 2.68, 30.59], [-3.32, 3.65, 28.27], [-4.8, 4.28, 25.95], [-4.62, 2.68, 23.66], [-3.32, 3.61, 21.38], [-3.14, 2.04, 32.92], [-2.95, 0.45, 30.59], [-1.66, 1.41, 28.27], [-3.14, 2.05, 25.95], [-2.94, 0.45, 23.66], [-1.65, 1.43, 21.38], [-4.24, -0.51, 32.92], [-4.06, -2.1, 30.59], [-2.77, -1.14, 28.27], [-4.24, -0.5, 25.95], [-4.06, -2.1, 23.63], [-2.74, -1.12, 21.32], [-5.35, -3.06, 32.92], [-5.16, 7.47, 30.59], [-3.87, 8.43, 28.27], [-5.35, -3.05, 25.95], [-5.17, 7.47, 23.63], [-3.88, 8.42, 21.29]], "relaxed_positions_A": [[-7.0, -2.02, 7.4], [-8.75, -1.01, 10.21], [-7.0, -2.02, 12.97], [-8.67, -1.03, 15.74], [-6.97, -2.04, 18.56], [-3.5, 10.1, 7.4], [-5.25, -1.01, 10.21], [-3.5, -2.02, 12.97], [-5.19, -1.05, 15.75], [-3.53, 10.04, 18.56], [-5.25, 1.01, 7.4], [-7.0, 2.02, 10.21], [-5.25, 1.01, 12.97], [-6.95, 2.0, 15.74], [-5.31, 1.04, 18.52], [-7.0, 4.04, 7.4], [-8.75, 5.05, 10.21], [-7.0, 4.04, 12.97], [-8.72, 5.0, 15.74], [-7.03, 4.07, 18.54], [-1.75, 1.01, 7.4], [-3.5, 2.02, 10.21], [-1.75, 1.01, 12.97], [-3.46, 2.0, 15.73], [-1.8, 0.92, 18.47], [-3.5, 4.04, 7.4], [-5.25, 5.05, 10.21], [-3.5, 4.04, 12.97], [-5.22, 5.03, 15.74], [-3.48, 4.12, 18.47], [-5.25, 7.07, 7.4], [-7.0, 8.08, 10.21], [-5.25, 7.07, 12.97], [-6.96, 8.04, 15.75], [-5.25, 7.1, 18.56], [-8.75, 7.07, 7.4], [-0.0, 2.02, 10.21], [-8.75, -5.05, 12.97], [0.04, 1.98, 15.73], [-8.75, 6.98, 18.53], [-0.0, 4.04, 7.4], [-1.75, 5.05, 10.21], [0.0, 4.04, 12.97], [-1.68, 5.02, 15.74], [-10.39, -2.04, 18.49], [-1.75, 7.07, 7.4], [-3.5, 8.08, 10.21], [-1.75, 7.07, 12.97], [-3.44, 8.03, 15.76], [-1.67, 7.09, 18.55], [-8.75, 1.01, 7.4], [-0.0, 8.08, 10.21], [-8.75, 1.01, 12.97], [0.07, 8.04, 15.75], [-8.7, 1.04, 18.56], [-0.0, 10.1, 7.4], [-1.75, 11.11, 10.21], [0.0, 10.1, 12.97], [-1.71, 11.05, 15.74], [-0.01, 10.03, 18.56], [-5.92, 1.73, 32.93], [-5.73, 0.15, 30.59], [-4.44, 1.11, 28.28], [-5.91, 1.74, 25.96], [-5.72, 0.15, 23.64], [-4.41, 1.09, 21.32], [-6.47, 6.52, 32.93], [-6.28, 4.93, 30.59], [-4.99, 5.89, 28.28], [-6.47, 6.53, 25.96], [-6.28, 4.92, 23.64], [-4.98, 5.86, 21.29], [-7.57, 3.97, 32.93], [-7.39, 2.38, 30.59], [-6.1, 3.34, 28.28], [-7.57, 3.98, 25.96], [-7.38, 2.38, 23.63], [-6.07, 3.31, 21.27], [-8.68, 1.41, 32.93], [-8.49, -0.17, 30.59], [-7.2, 0.79, 28.28], [-8.68, 1.43, 25.96], [-8.47, -0.17, 23.63], [-7.18, 0.76, 21.25], [-7.02, -0.82, 32.93], [-6.83, -2.41, 30.59], [-5.55, -1.45, 28.28], [-7.02, -0.81, 25.96], [-6.82, -2.41, 23.63], [-5.52, -1.46, 21.27], [-8.13, -3.37, 32.93], [-7.94, 7.16, 30.59], [-6.65, 8.12, 28.28], [-8.12, -3.36, 25.96], [-7.93, 7.16, 23.64], [-6.64, 8.11, 21.26], [-9.23, 6.2, 32.93], [-9.04, 4.61, 30.59], [-7.76, 5.57, 28.28], [-9.23, 6.21, 25.96], [-9.03, 4.6, 23.63], [-7.74, 5.57, 21.25], [-10.34, 3.65, 32.93], [-10.15, 2.06, 30.59], [-8.86, 3.02, 28.28], [-10.33, 3.66, 25.96], [-10.13, 2.06, 23.62], [-8.84, 3.01, 21.21], [-0.94, 7.16, 32.93], [-0.76, 5.57, 30.59], [-9.97, 0.47, 28.28], [-0.94, 7.17, 25.96], [-0.74, 5.57, 23.64], [-9.96, 0.44, 21.27], [-2.05, 4.6, 32.93], [-1.86, 3.02, 30.59], [-0.57, 3.98, 28.28], [-2.05, 4.62, 25.96], [-1.85, 3.02, 23.66], [-0.57, 3.96, 21.33], [-9.78, -1.14, 32.93], [-9.6, -2.73, 30.59], [-8.31, -1.76, 28.28], [-9.78, -1.13, 25.96], [-9.58, -2.72, 23.65], [-8.31, -1.78, 21.29], [-0.39, 2.37, 32.93], [-0.2, 0.78, 30.59], [-9.41, -4.32, 28.28], [-0.39, 2.38, 25.96], [-0.19, 0.78, 23.65], [-9.41, -4.32, 21.31], [-1.5, -0.18, 32.93], [-1.31, 10.35, 30.59], [-0.02, 11.31, 28.28], [-1.5, -0.17, 25.96], [-1.29, 10.34, 23.64], [-10.51, 5.26, 21.28], [-2.6, 9.39, 32.93], [-2.41, 7.8, 30.59], [-1.13, 8.76, 28.28], [-2.6, 9.4, 25.96], [-2.4, 7.8, 23.63], [-1.12, 8.75, 21.26], [-3.71, 6.84, 32.93], [-3.52, 5.25, 30.59], [-2.23, 6.21, 28.28], [-3.7, 6.85, 25.96], [-3.51, 5.25, 23.65], [-2.23, 6.18, 21.32], [-4.81, 4.29, 32.93], [-4.62, 2.7, 30.59], [-3.34, 3.66, 28.28], [-4.81, 4.3, 25.96], [-4.62, 2.7, 23.66], [-3.32, 3.63, 21.33], [-3.15, 2.05, 32.93], [-2.97, 0.46, 30.59], [-1.68, 1.43, 28.28], [-3.15, 2.06, 25.96], [-2.95, 0.46, 23.66], [-1.66, 1.42, 21.33], [-4.26, -0.5, 32.93], [-4.07, -2.09, 30.59], [-2.78, -1.13, 28.28], [-4.26, -0.49, 25.96], [-4.05, -2.09, 23.64], [-2.76, -1.13, 21.3], [-5.36, -3.05, 32.93], [-5.18, 7.48, 30.59], [-3.89, 8.44, 28.28], [-5.36, -3.04, 25.96], [-5.17, 7.48, 23.63], [-3.88, 8.42, 21.28]], "largest_force_eV_per_A": 0.009}, "run_times": ["structure search with the learned potential PET-MAD and D3 (174 atoms): 124 s on 16 vCPUs (Intel Xeon).", "r²SCAN+rVV10 relaxation of a slab in our DFT code, 3 runs (60 to 174 atoms): 34 to 295 s each on 16 vCPUs (AMD EPYC).", "r²SCAN+rVV10 single point of a slab in our DFT code (174 atoms): 245 s on 60 vCPUs (Intel Xeon).", "r²SCAN+rVV10 single point of a slab in our DFT code, 2 runs (60 to 114 atoms): 68 to 111 s each on 16 vCPUs (AMD EPYC, Intel Xeon)."]}